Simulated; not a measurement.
{"formula": "ZnMnCrS4", "space_group": "Imma", "property": "lattice thermal conductivity", "of": {"temperature_K": 600}, "method": {"name": "the phonons' Boltzmann equation with three-phonon, four-phonon and isotope scattering but none by electrons or spins, and wave-like tunnelling between branches, on forces from r²SCAN", "program": "The DFT code, phono3py 4.13 and FourPhonon 1.3, with our own scripts for the force constants", "known_error": "In our test on six metals, against the lattice's part in published calculations that have the electrons' scattering, three came within 15% and three were about 2 to 4 times too high, and four carbides and nitrides that we checked for their high values were 4 to 9 times too high."}, "notes": ["The crystal is taken as perfectly ordered, and any mixing of its elements on one kind of site, as in a solid solution, would usually lower the conductivity, and greatly if their masses differ widely.", "The conductivity is a mean over directions, for the perfect lattice as it is at 0 K, whether or not that survives to this temperature.", "The force constants were fitted to the forces in 98 randomly displaced supercells, without the long-range forces of Born charges, which need a gap.", "The forces are those of the ferromagnetic state that was calculated, at 0 K. Heat that the spins carry is left out, and so is their scattering of phonons. That scattering would lower the lattice's part, above all where the spins are disordered.", "In r²SCAN the crystal has no gap, or one of under 0.1 eV. Heat that electrons carry, which is most of a good metal's, is left out, and so is their scattering of phonons. In our test, InAs, InSb and black phosphorus, whose calculated gaps are under 0.1 eV, came within 13% of their measured conductivities. Cu, TiC and θ-TaN came within 15% of the lattice's part in published calculations that have that scattering, but W was 4 times as high. Al was about 2 to 3.5 times as high as published even without it. TiN, HfN, TaC and NbC, which were checked for their high values, were 4 to 9 times as high as published lattice parts.", "The strongest bonds set the cubic forces' share, which says little of a loosely held atom.", "The carriers' medians are weighted by the heat that each mode carries, and that of the free path needn't be the product of the other two. These medians follow whichever modes still carry the heat, so more scattering can raise them.", "Branches are counted from the lowest at each wavevector.", "The phonons' mesh has 490 wavevectors, and a listed mode's share of the heat is that of all its equivalent wavevectors together. The modes nearest Γ also stand for the longer waves that the mesh misses, so their shares, and those of the lowest frequencies, depend on the mesh.", "Tunnelling between branches is in the conductivity, and is left out of the shares of the heat and of the medians.", "An element's sites are numbered in the order in which the structure lists them.", "The heat capacity and the diffusivity too are the vibrations' alone.", "The supercells' electrons are smeared by 0.2 eV, which weakens any anomaly that comes from the Fermi surface.", "Wavevectors q are in the reciprocal axes of the conventional cell.", "The remaining notes are on the crystal's structure and ground state.", "Without a U, r²SCAN can turn an insulating sulfide or selenide with moments into a metal, as r²SCAN did GaV₄S₈ in our tests, though most such metals had no gap in HSE06 either.", "r²SCAN can give a metal moments that are too large, or that the real one lacks, and can choose the wrong order."], "caution": "Some of these results are doubtful; see the notes after them.", "structure": {"cell": {"a": 7.066, "b": 7.106, "c": 10.128}, "sites": [["Zn", "4e", 0, 0.25, 0.6284], ["Mn", "4c", 0.25, 0.25, 0.25], ["Cr", "4a", 0, 0, 0], ["S", "8h", 0, 0.016, 0.2375], ["S", "8i", 0.2312, 0.25, 0.0054]], "relaxed_in": "r²SCAN", "starting_structure": "a calculated one from the Alexandria database"}, "values": {"conductivity_W_per_m_K": 4.6, "conductivity_by_axis_W_per_m_K": {"a": 4.3, "b": 5.1, "c": 4.5}, "isotopically_pure_conductivity_W_per_m_K": 4.7, "conductivity_in_100_nm_grains_W_per_m_K": 3.0, "conductivity_by_axis_within_one_100_nm_grain_W_per_m_K": {"a": 2.7, "b": 3.3, "c": 2.9}, "frequency_below_which_heat_is_carried_in_100_nm_grains_cm-1": {"50%": 67, "90%": 168}, "percent_of_heat_by_the_lowest_three_branches_in_100_nm_grains": 74, "lattice_thermal_diffusivity_mm2_per_s": 2.1, "isochoric_heat_capacity_MJ_per_m3_K": 2.22, "heat_carriers": {"median_free_path_nm": 47, "median_speed_km_per_s": 3.3, "median_lifetime_ps": 13, "percent_of_heat_capacity_that_carries_half_the_heat": 0.46}, "frequency_below_which_heat_is_carried_cm-1": {"50%": 52, "90%": 140}, "percent_of_heat_by_frequency_cm-1": {"0 to 40": 27, "40 to 60": 32, "60 to 80": 17, "80 to 100": 9, "100 to 120": 2, "120 to 140": 3, "140 to 160": 3, "160 to 180": 2, "180 to 200": 1, "over 200": 4}, "percent_of_heat_by_branch": {"1": 21, "2": 38, "3": 25, "4": 2, "5": 1, "6": 0, "7 to 42": 13}, "modes_that_carry_the_most_heat": [{"branch": 2, "at": "q = (1/7, 1/7, 1/5)", "equivalent_wavevectors": 8, "frequency_cm-1": 41, "speed_km_per_s": 3.4, "lifetime_ps": 39, "percent_of_heat": 4.0}, {"branch": 3, "at": "q = (0, 1/7, 0)", "equivalent_wavevectors": 2, "frequency_cm-1": 41, "speed_km_per_s": 6.0, "lifetime_ps": 36, "percent_of_heat": 3.8}, {"branch": 2, "at": "q = (1/7, 1/7, 0)", "equivalent_wavevectors": 4, "frequency_cm-1": 33, "speed_km_per_s": 3.4, "lifetime_ps": 65, "percent_of_heat": 3.6}, {"branch": 1, "at": "q = (0, 0, 1/5)", "equivalent_wavevectors": 2, "frequency_cm-1": 23, "speed_km_per_s": 3.4, "lifetime_ps": 110, "percent_of_heat": 3.6}, {"branch": 2, "at": "q = (1/7, 0, 0)", "equivalent_wavevectors": 2, "frequency_cm-1": 23, "speed_km_per_s": 3.4, "lifetime_ps": 100, "percent_of_heat": 3.5}, {"branch": 3, "at": "q = (1/7, 0, 0)", "equivalent_wavevectors": 2, "frequency_cm-1": 41, "speed_km_per_s": 5.9, "lifetime_ps": 32, "percent_of_heat": 3.2}, {"branch": 2, "at": "q = (0, 0, 1/5)", "equivalent_wavevectors": 2, "frequency_cm-1": 23, "speed_km_per_s": 3.5, "lifetime_ps": 95, "percent_of_heat": 3.2}, {"branch": 3, "at": "q = (1/7, 0, 1/5)", "equivalent_wavevectors": 4, "frequency_cm-1": 58, "speed_km_per_s": 5.9, "lifetime_ps": 18, "percent_of_heat": 3.1}], "heat_capacity_weighted_anharmonic_linewidth_percent_of_frequency": 3.3, "cubic_forces_at_classical_thermal_displacements_percent_of_harmonic": 26, "four_phonon_percent_of_heat_carrying_phonons_scattering": 10, "tunnelling_percent_of_conductivity": 8}, "ground_state": {"method": "r²SCAN", "program": "dft", "energy_above_hull_meV_per_atom": 26, "magnetic_order": "ferromagnetic"}, "notes_on_the_results": {"notes": ["Its phonons live so long that scattering by electrons, which is left out, may well dominate. So the conductivity may be several times too high, and fall too fast with temperature.", "The conductivity would be 10% higher without four-phonon scattering, and unchanged in the relaxation-time approximation.", "Our own correction for the longest sound waves, which phono3py's mesh samples poorly, gives 16% of the conductivity.", "The grains' walls are taken to scatter every phonon. The conductivity in grains includes 0.39 W/(m K) of tunnelling, which was calculated again with the walls' scattering added to the modes' widths. The values by axis within one grain include tunnelling.", "Tunnelling isn't calculated again for the mean values without four-phonon scattering and with one isotope of each element, but is held at 0.39 W/(m K).", "By the fitted force constants, the lowest optical mode at Γ is 110 cm⁻¹, moving the atoms mostly along a, with 64% of its kinetic energy on Zn and 36% on S (19% on S2 and 17% on S1); and the lowest mode of the waves that double the cell, at q = (1/2, 0, 1/2), is 60 cm⁻¹, with 45% of its kinetic energy on S (24% on S1 and 21% on S2), 25% on Cr, 17% on Zn and 13% on Mn. A mode can be low because its atoms are heavy, so these shares needn't show which atom is held most loosely.", "A separate calculation of its harmonic spectrum, by frozen waves, found no imaginary mode at its own wavevectors."]}, "run_times": {"this_property": ["Drawing of randomly displaced supercells: 1 s on 4 vCPUs (AMD EPYC).", "r²SCAN single point, 104 runs (spin-polarised): from 22 s (42 atoms, 24 k-points) to 2.1 min (70 atoms, 36 k-points) on 16 vCPUs (AMD EPYC), summing to 1.8 h.", "phono3py and FourPhonon, phonon Boltzmann transport with three-phonon scattering and randomly sampled four-phonon processes, after a fit of force constants to given forces (14 atoms, 490 three-phonon q-points): 4.1 min on 16 vCPUs (AMD EPYC).", "Together these used 30 vCPU-hours."]}}